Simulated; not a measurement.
{"subject": "Diffusion of one Ta adatom at an A step (with a square microfacet) of Ru(0001)", "series": ["Adatoms at an A step (with a square microfacet) of Ru(0001), in which the adatom changes", "Ta adatoms at an A step (with a square microfacet) of metals' close-packed faces, in which the substrate's metal changes"], "substrate": "The cell has Ru₁₀₈ and one adatom, in 8.07 × 19.12 Å at 90°, and is 24.5 Å high. It was cut from the hcp crystal (a = 2.691 Å in PBEsol, and r²SCAN+rVV10's c/a of 1.577), with close-packed rows along x, and its lowest 54 atoms are held. The slab is the vicinal (1 0 -1 8) face, whose straight steps have no kinks and lie only four or five rows apart. The clean slab was relaxed in each semilocal method, also from one random shake, which found nothing lower by over 0.02 eV. No other reconstruction was tried, whatever the real face does.", "method": {"PBEsol": "Plane-wave PAW in the DFT code, with a cutoff of 420 eV (the middle of a smooth one), 4 × 2 k-points shifted off Γ, Gaussian smearing of 0.15 eV extrapolated to zero, and a dipole correction. Sites and saddles were run without spin, unless a test of each found a lower magnetic state. Each site and saddle is converged to 0.03 eV/Å on DFT's own forces, and each saddle's DFT curvature along its path is negative or nearly zero, unless a doubt says otherwise. Forces had an SCF tolerance of 1e-6 eV an atom, which is looser than the default. Each energy had the default, and the program's search for lower electronic states. In a magnetic slab that search keeps the order of the slab's moments.", "r²SCAN+rVV10": "Converged in the same way at its own lattice constant (+0.2%), with a cutoff of 450 eV. Its points began at PBEsol's, and it had no search of its own for other sites or paths.", "RPBE": "Converged in the same way at its own lattice constant (+1.6%), with a cutoff of 420 eV. Its points began at PBEsol's, and it had no search of its own for other sites or paths.", "search": "The learned potential PET-MAD-S v1.6.0 and then PET-OMAD-S v1.0.0, corrected to this case's 46 PBEsol points, proposed the structures. From 17 unlike places it found 6 sites and traced 4 paths between sites, and 2 exchanges with one surface atom, of which DFT followed the lowest if it came within about 0.6 eV of the hops. Every energy here is DFT's, but which sites a saddle joins, and the stability of each point in other directions, rest on that corrected potential.", "left_out": "The energies have no zero-point or thermal part, and no spin–orbit coupling. The cell is neutral, and the surface has no defects but those named."}, "known_errors": ["Against 5 measured barriers along steps, r²SCAN+rVV10's median error is 35% (0.27 eV), and against 10 measured Ehrlich–Schwoebel barriers it is 0.15 eV (120% of their mean size), with 0.68 eV the worst. PBEsol's are 39% and 136%, and RPBE's 30% and 98%. Always guessing the median measured value would err by 18% and 0.05 eV (44%), so both miss our marks. It was noticed afterwards that one measured descent probably counts from a trap at the step's brink. Counted so, r²SCAN+rVV10's median error falls to 0.10 eV (85%), which still misses. Real steps have kinks, at which descent can be easier. On flat faces, mostly of metals, r²SCAN+rVV10's barriers have a median error of 26% against 87 measurements, which misses our mark of 20%.", "Against 26 measured adsorption energies of metal atoms, nearly all on metals, r²SCAN+rVV10's median error is 26% (0.53 eV; always guessing the measured median gives 15%), and it binds too strongly in 21. That misses our mark of 10%.", "A harder search from other starts, begun on another potential, was made for 7 random cases of this sort (1 slower one had not ended, and may do worse). It changed none of 27 barriers by over 0.03 eV, and 1 more had a value in only one of the searches. Rearranged structures are only met by chance, and it met one over 0.1 eV below the usual search's lowest in none of those cases.", "In 4 random cases at steps, one more layer with a finer k-mesh and more vacuum changed barriers by a mean of 0.02 eV (4% of their mean size) and at most 0.05 eV, and adsorption energies by a mean of 0.01 eV (1% or less of their mean size) and at most 0.01 eV. It changed one case's Ehrlich–Schwoebel barriers by more, from +0.09 to -0.06 eV by a hop, and from -0.07 to -0.16 by exchange. Wider terraces weren't tried. "], "meanings": "An adsorption energy is from the clean slab and the free atom, and is negative where the atom binds. The terrace's hop runs along the step, between the first and second rows behind the edge's own. A barrier for descending counts from the lowest site at the brink, or from the terrace's if the brink has none. An Ehrlich–Schwoebel barrier is the descent's saddle less that of the terrace's hop. In an exchange the adatom takes the place of an atom of the edge, and pushes it out to the step's foot. Exchange on the terrace and along the foot isn't covered, though on some (100) faces it is the terrace's easier move.", "doubts": ["Some of these results are doubtful; see the notes after them."], "energies_eV": {"barrier for hopping on the terrace": {"PBEsol": 0.491, "r²SCAN+rVV10": 0.502, "RPBE": 0.468}, "barrier for hopping along the step's foot": {"PBEsol": 0.971, "r²SCAN+rVV10": 0.966, "RPBE": 0.898}, "barrier for descending by a hop": {"PBEsol": 1.202, "r²SCAN+rVV10": 1.19, "RPBE": 1.096}, "barrier for descending by exchange": {"PBEsol": 0.355, "r²SCAN+rVV10": 0.274, "RPBE": 0.31}, "adsorption energy at the step's foot": {"PBEsol": -9.661, "r²SCAN+rVV10": -9.071, "RPBE": -8.08}}, "agreement_between_methods": ["The barrier for hopping along the step's foot spans 0.073 eV among these 3 methods, or 8% of their mean size.", "The adsorption energy at the step's foot spans 1.581 eV among these 3 methods, or 18% of their mean size.", "Of descent by a hop and descent by exchange, descent by exchange is lower in PBEsol, r²SCAN+rVV10 and RPBE.", "They agree on the sign of each energy that more than one of them gives."], "rates_per_second": {"about": "At 25, 100, 250 and 400 °C, for crossing one copy of that saddle from the site that its barrier counts from, by transition-state theory with no tunnelling or recrossing. Every method takes PBEsol's prefactors, which treat the adatom alone, on a held slab, as a quantum harmonic oscillator. The prefactors haven't been checked against measurements, and an error of 0.1 eV in a barrier changes a rate 49-fold at 25 °C and 5.6-fold at 400 °C.", "hopping on the terrace": {"prefactor": "2.1e12, 2.1e12, 2.1e12, 2.1e12 (from vibrations of 2.5, 2.6 and 5.6 THz at the site, and 3.2 and 5.5 THz across the saddle)", "PBEsol": "1.0e4, 4.9e5, 3.9e7, 4.4e8", "r²SCAN+rVV10": "6.8e3, 3.5e5, 3.0e7, 3.6e8", "RPBE": "2.6e4, 1.0e6, 6.5e7, 6.5e8", "fastest_over_slowest": "3.8, 2.9, 2.1, 1.8"}, "hopping along the step's foot": {"prefactor": "3.0e12, 3.0e12, 3.0e12, 3.0e12 (from vibrations of 2.5, 2.5 and 4.9 THz at the site, and 1.9 and 5.3 THz across the saddle)", "PBEsol": "1.2e-4, 2.3e-1, 1.3e3, 1.6e5", "r²SCAN+rVV10": "1.4e-4, 2.7e-1, 1.5e3, 1.8e5", "RPBE": "2.0e-3, 2.2e0, 6.7e3, 5.7e5", "fastest_over_slowest": "17, 9.7, 5, 3.5"}, "descending by a hop": {"prefactor": "2.1e12, 2.1e12, 2.1e12, 2.1e12 (from vibrations of 2.5, 2.6 and 5.5 THz at the site, and 3.2 and 5.2 THz across the saddle)", "PBEsol": "1.0e-8, 1.2e-4, 5.6e0, 2.1e3", "r²SCAN+rVV10": "1.6e-8, 1.8e-4, 7.3e0, 2.6e3", "RPBE": "6.3e-7, 3.3e-3, 5.9e1, 1.3e4", "fastest_over_slowest": "62, 27, 10, 6.2"}, "descending by exchange": {"prefactor": "2.1e12, 2.1e12, 2.1e12, 2.1e12 (assumed to be that for hopping on the terrace, so these rates may be tenfold off or more)", "PBEsol": "2.1e6, 3.4e7, 7.9e8, 4.6e9", "r²SCAN+rVV10": "4.9e7, 4.2e8, 4.8e9, 1.9e10", "RPBE": "1.2e7, 1.4e8, 2.2e9, 1.0e10", "fastest_over_slowest": "23, 12, 6, 4"}}, "sites_and_saddles_in_PBEsol": {"terrace site": {"nearest_neighbours_A": "1 Ru at 2.38, 2 Ru at 2.39", "distance_beyond_the_edge's_row_A": -2.99, "height_over_the_edge's_row_A": 1.83, "most_displaced_atom_of_the_slab": "Ru, by 0.13 Å", "adatom's_Bader_charge_e": 0.79, "adatom's_Hirshfeld_moment_muB": 0.0, "change_in_the_work_function_eV": -0.48, "atoms_around_the_adatom_A": "Ta 0.00 0.00 0.00; Ru 0.00 -1.22 -2.04; Ru -1.43 1.20 -1.49; Ru 1.43 1.19 -1.49; Ru 0.00 3.37 -1.12; Ru 2.71 -1.13 -2.07; Ru -2.71 -1.13 -2.07; Ru 0.00 0.85 -3.78"}, "saddle on the terrace": {"energy_over_the_terrace_site_eV": 0.491, "nearest_neighbours_A": "1 Ru at 2.31, 1 Ru at 2.32, 1 Ru at 2.66", "distance_beyond_the_edge's_row_A": -3.49, "height_over_the_edge's_row_A": 1.82, "most_displaced_atom_of_the_slab": "Ru, by 0.15 Å", "adatom's_Bader_charge_e": 0.78, "adatom's_Hirshfeld_moment_muB": 0.0, "change_in_the_work_function_eV": -0.46, "adatom's_rough_share_of_the_motion_along_the_path": 0.93, "atoms_around_the_adatom_A": "Ta 0.00 0.00 0.00; Ru -0.97 -0.77 -1.95; Ru 0.52 1.77 -1.40; Ru 1.78 -0.67 -1.87; Ru -2.24 1.65 -1.41; Ru 0.44 -2.92 -2.47; Ru 3.17 1.66 -1.46; Ru -0.89 1.34 -3.65; Ru -0.90 3.89 -1.01; Ru -3.63 -0.64 -1.97"}, "site at the brink": {"energy_over_the_terrace_site_eV": 0.333, "nearest_neighbours_A": "3 Ru at 2.37", "distance_beyond_the_edge's_row_A": -0.64, "height_over_the_edge's_row_A": 1.77, "most_displaced_atom_of_the_slab": "Ru, by 0.17 Å", "adatom's_Bader_charge_e": 0.75, "adatom's_Hirshfeld_moment_muB": 0.0, "change_in_the_work_function_eV": -0.42, "atoms_around_the_adatom_A": "Ta 0.00 0.00 0.00; Ru 1.44 1.14 -1.50; Ru -1.44 1.14 -1.50; Ru 0.00 -1.26 -2.01; Ru -2.70 -1.14 -2.03; Ru 2.71 -1.14 -2.03; Ru 0.00 0.84 -3.68"}, "saddle of the descent by a hop": {"energy_over_the_terrace_site_eV": 1.535, "nearest_neighbours_A": "2 Ru at 2.26", "distance_beyond_the_edge's_row_A": 0.88, "height_over_the_edge's_row_A": 1.58, "most_displaced_atom_of_the_slab": "Ru, by 0.11 Å", "adatom's_Bader_charge_e": 0.68, "adatom's_Hirshfeld_moment_muB": 0.0, "change_in_the_work_function_eV": -0.43, "adatom's_rough_share_of_the_motion_along_the_path": 0.86, "atoms_around_the_adatom_A": "Ta 0.00 0.00 0.00; Ru 1.43 -0.48 -1.67; Ru -1.43 -0.48 -1.67; Ru 0.00 -2.65 -2.17; Ru 0.00 -0.69 -3.85; Ru 1.35 1.62 -3.31; Ru -1.35 1.62 -3.31"}, "saddle of the descent by exchange": {"energy_over_the_terrace_site_eV": 0.688, "nearest_neighbours_A": "1 Ru at 2.29, 1 Ru at 2.38, 1 Ru at 2.61, 1 Ru at 2.72", "distance_beyond_the_edge's_row_A": -0.64, "height_over_the_edge's_row_A": 1.27, "most_displaced_atom_of_the_slab": "Ru, by 1.25 Å, with its neighbours 1 Ta at 2.29, 1 Ru at 2.40, 1 Ru at 2.45 Å", "adatom's_Bader_charge_e": 0.84, "adatom's_Hirshfeld_moment_muB": 0.0, "change_in_the_work_function_eV": -0.33, "adatom's_rough_share_of_the_motion_along_the_path": 0.34}, "site at the step's foot": {"nearest_neighbours_A": "2 Ru at 2.45, 1 Ru at 2.61, 2 Ru at 2.66", "distance_beyond_the_edge's_row_A": 2.32, "height_over_the_edge's_row_A": -0.07, "most_displaced_atom_of_the_slab": "Ru, by 0.10 Å", "adatom's_Bader_charge_e": 0.93, "adatom's_Hirshfeld_moment_muB": 0.0, "change_in_the_work_function_eV": -0.2, "atoms_around_the_adatom_A": "Ta 0.00 0.00 0.00; Ru -1.39 -0.20 -2.00; Ru 1.39 -0.20 -2.00; Ru 0.00 2.13 -1.51; Ru 1.33 -2.27 -0.41; Ru -1.33 -2.27 -0.41; Ru 0.00 -2.48 -2.54; Ru -2.70 2.07 -1.57; Ru 2.70 2.07 -1.57; Ru 0.00 1.04 -3.94"}, "saddle along the step's foot": {"energy_over_the_terrace_site_eV": -0.349, "nearest_neighbours_A": "1 Ru at 2.30, 1 Ru at 2.57, 1 Ru at 2.58, 1 Ru at 2.73", "distance_beyond_the_edge's_row_A": 2.81, "height_over_the_edge's_row_A": -0.15, "most_displaced_atom_of_the_slab": "Ru, by 0.14 Å", "adatom's_Bader_charge_e": 0.91, "adatom's_Hirshfeld_moment_muB": 0.0, "change_in_the_work_function_eV": -0.22, "adatom's_rough_share_of_the_motion_along_the_path": 0.94}}, "clean_surface": {"work_function_eV": {"PBEsol": 4.84, "r²SCAN+rVV10": 4.81, "RPBE": 4.54}, "largest_Hirshfeld_moment_of_an_atom_muB": {"PBEsol": 0.0, "r²SCAN+rVV10": 1.0, "RPBE": 0.0}}, "free_atom": {"moment_muB": {"PBEsol": 3.0, "r²SCAN+rVV10": 3.0, "RPBE": 3.0}}, "notes_on_the_results": {"doubts": ["The clean slab is magnetic in r²SCAN+rVV10 (up to 1.00 μB on an atom), but not in PBEsol and RPBE. That magnetism may be an error of the functional, which its values then carry."]}, "run_times": ["r²SCAN+rVV10 relaxation of a bulk metal in the DFT code (2 atoms): 12 s on 8 vCPUs (AMD EPYC).", "r²SCAN+rVV10 relaxation of a clean slab (108 atoms): 6,406 s on 16 vCPUs (AMD EPYC).", "PBEsol relaxation of a bulk metal in the DFT code (2 atoms): 8 s on 8 vCPUs (AMD EPYC).", "PBEsol relaxation of a clean slab, 2 runs (108 atoms): 129 to 625 s each on 16 vCPUs (AMD EPYC).", "search for sites and paths on the learned potential PET-MAD-S v1.6.0 (109 atoms): 406 s on 8 vCPUs (AMD EPYC).", "PBEsol single points that steer the search in the DFT code, 7 runs (109 atoms): 176 to 679 s each on 16 vCPUs (AMD EPYC, AMD EPYC 9755, Intel Xeon, Intel Xeon 6975P-C).", "search for sites and paths on the learned potential PET-OMAD-S v1.0.0, corrected to the DFT points so far, 4 runs (109 atoms): 182 to 483 s each on 8 vCPUs (AMD EPYC).", "PBEsol points that settle a minimum, and its search for lower states, in the DFT code, 3 runs (109 atoms): 1,060 to 1,882 s each on 16 vCPUs (Intel Xeon, Intel Xeon 6975P-C).", "PBEsol points that settle a saddle, and its search for lower states, in the DFT code, 5 runs (109 atoms): 753 to 1,373 s each on 16 vCPUs (AMD EPYC, Intel Xeon).", "PBEsol single point of a clean slab, with the search for lower states, in the DFT code (108 atoms): 435 s on 16 vCPUs (AMD EPYC).", "PBEsol states of a free atom in the DFT code (1 atoms): 16 s on 8 vCPUs (AMD EPYC).", "PBEsol single points for the adatom's vibrations in the DFT code, 6 runs (109 atoms): 374 to 1,002 s each on 16 vCPUs (AMD EPYC, AMD EPYC 9755, Intel Xeon).", "r²SCAN+rVV10 single point of a clean slab, with the search for lower states, in the DFT code (108 atoms): 4,851 s on 16 vCPUs (AMD EPYC).", "r²SCAN+rVV10 states of a free atom in the DFT code (1 atoms): 49 s on 8 vCPUs (AMD EPYC).", "r²SCAN+rVV10 points that settle a minimum, and its search for lower states, in the DFT code, 3 runs (109 atoms): 3,458 to 6,548 s each on 32 vCPUs (AMD EPYC, AMD EPYC 9755, Intel Xeon).", "r²SCAN+rVV10 points that settle a saddle, and its search for lower states, in the DFT code, 4 runs (109 atoms): 5,246 to 14,192 s each on 32 vCPUs (AMD EPYC, AMD EPYC 9755, Intel Xeon).", "RPBE relaxation of a bulk metal in the DFT code (2 atoms): 8 s on 8 vCPUs (AMD EPYC).", "RPBE relaxation of a clean slab, 2 runs (108 atoms): 229 to 538 s each on 16 vCPUs (AMD EPYC).", "RPBE single point of a clean slab, with the search for lower states, in the DFT code (108 atoms): 675 s on 16 vCPUs (AMD EPYC).", "RPBE states of a free atom in the DFT code (1 atoms): 17 s on 8 vCPUs (AMD EPYC).", "RPBE points that settle a minimum, and its search for lower states, in the DFT code, 3 runs (109 atoms): 966 to 1,694 s each on 16 vCPUs (AMD EPYC 9755, Intel Xeon, Intel Xeon 6975P-C).", "RPBE points that settle a saddle, and its search for lower states, in the DFT code, 4 runs (109 atoms): 883 to 1,865 s each on 16 vCPUs (AMD EPYC, Intel Xeon, Intel Xeon 6975P-C, Intel Xeon Platinum 8488C)."]}